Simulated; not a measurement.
{"formula": "ZrGe2O6", "space_group": "C2/c", "property": "point defect", "of": {"defect": "N on O's site", "site": ["O", "8f", 0.1159, 0.0618, 0.6303]}, "method": {"name": "r²SCAN supercell at one k-point, searched from several starting structures in PBEsol, corrected for its size, and set against HSE06's band edges", "program": "VASP 6.6.1, with our DFT code for the band edges and the permittivity, and pydefect 0.10.1 for the correction", "known_error": "Twenty-four acceptors' levels were 0.26 eV from measured ones on average, and mostly too deep; formation energies were 0.5 eV off for Schottky and Frenkel pairs, nearly all in halides, and a like calculation of neutral oxygen vacancies was 0.8 eV off."}, "notes": ["Only the nearest neighbours are listed, so longer bonds may be left out.", "The remaining notes are on the crystal's structure and ground state.", "The gap in r²SCAN is typically 20 to 30% too narrow, by our tests."], "caution": "Some of these results are doubtful; see the notes after them.", "values": {"stable_charges": null, "transition_levels": null, "formation_energy_with_fermi_level_at_valence_band_top_eV": null, "formation_energy_with_fermi_level_in_mid_gap_eV": null}, "structure": {"cell": {"a": 10.239, "b": 9.358, "c": 5.659, "beta": 109.38}, "sites": [["Zr", "4e", 0, 0.1094, 0.25], ["Ge", "8f", 0.2014, 0.4182, 0.2507], ["O", "8f", 0.1159, 0.0618, 0.6303], ["O", "8f", 0.1339, 0.492, 0.9538], ["O", "8f", 0.1455, 0.2426, 0.23]], "relaxed_in": "r²SCAN", "starting_structure": "a calculated one from the Alexandria database"}, "ground_state": {"method": "r²SCAN", "program": "our DFT code", "energy_above_hull_meV_per_atom": 69, "magnetic_order": "none"}, "notes_on_the_results": {"notes": ["Charges from +1 to −1 were calculated, in a supercell of 72 atoms whose images lie 10.2 Å apart. There, at one mean-value k-point, away from Γ, VASP relaxed eleven defect structures with PBEsol, and then, with r²SCAN, the best at each charge that the defect held. A relaxation stops, often at its first step in the second functional, once it is predicted to gain under 4 meV more in the first or 8 meV in the second, and that gain is counted. One that runs out of steps may have up to 50 meV left. The size correction (after Kumagai and Oba) uses a static permittivity of 7.7 to 9.5 by axis. Of three sites it is on the one that is lowest at a charge of −1, by 0.20 and 0.44 eV in PBEsol. Its other charges were started only there, and on another site its levels may differ.", "The band edges are HSE06's, by our DFT code, 6.1 eV apart. Aligned by the mean electrostatic potential, HSE06's valence-band top lies 0.83 eV below r²SCAN's, and its conduction-band bottom 0.37 eV above r²SCAN's, whose gap is 4.86 eV with the supercell's settings. Unless it is said below, a deep level stays put while those edges move, so its depth changes by that edge's shift.", "The defect's levels aren't settled, since at a charge of +1 the whole cell rearranged. Started from the same rearrangement, the perfect supercell gains nothing that matters in PBEsol, so the rearrangement is the defect's own, and reaches too far for this cell.", "The study goes on without counting those runs of the defect, so none of the numbers below is settled. As the Fermi level rises through the gap, the defect's charge goes from +1 to 0, then −1. (+1/0) lies 0.26 eV above the valence-band top and 5.80 eV below the conduction-band bottom. (0/−1) lies 2.55 eV above the valence-band top and 3.50 eV below the conduction-band bottom. A missing state could only deepen the acceptor level.", "At a charge of −1, it has 1 Ge at 1.78 Å and 2 Zr at 2.05 to 2.12 Å, where O had 1 Ge at 1.77 Å and 2 Zr at 2.13 to 2.23 Å. At a charge of 0, with one unpaired electron and 80% of the atoms' spin on one N, it has 1 Ge at 1.84 Å and 2 Zr at 2.21 to 2.28 Å, where O had 1 Ge at 1.77 Å and 2 Zr at 2.13 to 2.23 Å. At a charge of +1, it has 1 Ge at 1.85 Å and 2 Zr at 2.26 to 2.32 Å, where O had 1 Ge at 1.77 Å and 2 Zr at 2.13 to 2.23 Å.", "Formation energy, not settled: 2.78 eV with the Fermi level in mid-gap (3.00 eV at the valence-band top and −0.25 eV at the conduction-band bottom), under the conditions of growth that favour the defect most, with chemical potentials, counted from the elements at 0 K, of −1.03 eV for N and −2.73 eV for O, in equilibrium with elemental Ge, N₂ gas at 1000 K and 1 bar and solid GeO₂ from the Materials Project. Where the energy is below zero, the defect would form until it had moved the Fermi level. These energies put the crystal 69 meV per atom above its competing phases of other formulas, so it is taken as level with them, which narrows the chemical potentials' range or fixes them.", "At a charge of 0 the defect can capture an electron from the conduction-band bottom, which frees 3.50 eV. Its luminescence isn't settled, since its levels aren't, so these numbers are only for information. The atoms then move, by 4.4 amu^½ Å in mass-weighted distance, and give 1.35 eV to phonons, so the emission peaks at 2.15 eV. Of that relaxation, 0.38 eV is the correction for the cell's size, mostly for the ions' polarisation beyond it. The motion and its forces are only those within the cell. By the forces that set off that motion, the phonons' mean energy is 56 meV, and so the Huang–Rhys factor is 24. That makes the band 0.65 eV wide at half its height in the cold, and 0.73 eV at 300 K. The two states' parabolas cross 0.85 eV up, which is the classical barrier to capture without light. Any error in HSE06's gap passes into these energies.", "At a charge of +1 at least one starting structure didn't settle, or rearranged the whole cell, and is left out. (+1/0) lies inside r²SCAN's own valence band, and is in the gap only if it really stays put while that edge moves to HSE06's.", "These further numbers aren't settled. Another state at a charge of +1 isn't counted, since the whole cell rearranged. If it is counted, then by r²SCAN's own states, at +1, 0 and −1, (+1/0) lies 1.20 eV above the valence-band top."]}, "run_times": {"this_property": ["Our DFT code, r²SCAN single point (18 atoms, 36 k-points): 9 s on 4 vCPUs (AMD EPYC).", "Our DFT code, HSE06 single point with band energies (18 atoms, 24 k-points, bands at 1 k-point): 59 s on 16 vCPUs (AMD EPYC).", "Our DFT code, r²SCAN single point with band energies (18 atoms, 75 k-points, bands at 4 k-points): 16 s on 4 vCPUs (AMD EPYC).", "Our DFT code, r²SCAN DFPT Γ-point phonons, permittivity and Born charges with their ground state (18 atoms, 36 k-points, further k-points of its own for the field's response): 51 s on 16 vCPUs (AMD EPYC).", "pydefect, finite-size charge corrections, 13 runs: 2 to 4 s each on 4 vCPUs (AMD EPYC), summing to 36 s.", "Its runs, timed or not, include those on the perfect crystal, and any on an element, but not those behind its hull of competing phases."]}}